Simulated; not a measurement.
{"formula": "InAlCl4", "space_group": "Pnma", "property": "surface energy and band edges", "of": {"face": "(1 0 0)", "termination": "Cl, with In at 0.41 Å beneath it as cut"}, "method": {"name": "r²SCAN+rVV10 on a slab", "program": "dft"}, "notes": ["The cut parts a slightly buckled plane of atoms, and a face that ends in the whole plane can have very different values.", "The cut breaks 9.3 In–Cl (3.14 to 3.32 Å) bonds per nm², for the two new faces together.", "The slab is bare and stoichiometric. A learned potential (PET-OMat) chose its cut and starting positions, from which r²SCAN+rVV10 relaxed it, with its middle held.", "The remaining notes are on the crystal's structure and ground state.", "The gap of a halide in r²SCAN+rVV10 is typically 25 to 35% too narrow, by our tests."], "caution": "Some of these results are doubtful; see the notes after them.", "values": {"surface_energy_J_per_m2": null, "ionisation_energy_eV": null, "electron_affinity_eV": null}, "structure": {"cell": {"a": 10.509, "b": 6.948, "c": 9.265}, "sites": [["In", "4c", 0.2013, 0.25, 0.2249], ["Al", "4c", 0.0667, 0.25, 0.6874], ["Cl", "4c", 0.2406, 0.25, 0.566], ["Cl", "4c", 0.4014, 0.25, 0.9473], ["Cl", "8d", 0.0667, 0.0011, 0.8247]], "relaxed_in": "r²SCAN+rVV10", "starting_structure": "a measured one from the Crystallography Open Database", "slab": {"atoms": 48, "thickness_A": 21.0, "surface_cell": {"a": 6.95, "b": 9.26, "gamma": 90.0}}}, "ground_state": {"method": "r²SCAN+rVV10", "program": "dft", "energy_above_hull_meV_per_atom": 0, "magnetic_order": "none"}, "notes_on_the_results": {"notes": ["More than 3.5 Å below the face, neighbouring atoms move 0.5 Å against each other as the slab relaxes, so it may no longer be a piece of this crystal. So its figures are unreliable, and none is given as a value.", "The remaining notes are on the crystal's structure and ground state.", "Its volume ends 5% smaller than in the measured structure from which it began, which is beyond the usual error."], "on_the_method": {"known_error": "None applies, since it gives no value."}}, "run_times": {"this_property": ["The learned potential PET-OMat, first guess at the structure, which DFT may not use (24 atoms): 12 s on 4 vCPUs (Intel Xeon).", "The learned potential PET-OMat, screening and relaxations of candidate slabs, 4 runs: from 2.1 min (at most 128 atoms, 1 face) to 9.6 min (at most 128 atoms, 12 faces) on 16 vCPUs, summing to 18 min.", "r²SCAN+rVV10 relaxation in a fixed cell, 9 runs (cell with vacuum): from 18 s (48 atoms, 6 k-points, 6 steps) to 3.1 min (120 atoms, 2 k-points, 8 steps) on 16 vCPUs, summing to 9.9 min.", "r²SCAN+rVV10 single point, 14 runs: from 12 s (24 atoms, 36 k-points) to 1.8 min (120 atoms, 6 k-points, cell with vacuum) on 16 vCPUs, summing to 8.1 min.", "r²SCAN+rVV10 single point, 2 runs (24 atoms): 29 s (3×3×3 k-mesh) and 54 s (18 k-points) on 4 vCPUs (Intel Xeon).", "r²SCAN+rVV10 single point with band energies, 4 runs (cell with vacuum): from 62 s (72 atoms, 6 k-points, bands at 14 k-points) to 4.0 min (120 atoms, 6 k-points, bands at 12 k-points) on 16 vCPUs, summing to 8.3 min.", "r²SCAN+rVV10 single point with band energies (24 atoms, 12 k-points, bands at 1 k-point): 26 s on 4 vCPUs (Intel Xeon).", "HSE06 single point with band energies (24 atoms, 12 k-points, bands at 2 k-points): 13 s on 32 vCPUs (AMD EPYC).", "HSE06 single point, 4 runs (cell with vacuum): from 61 s (48 atoms, 4 k-points) to 2.1 min (72 atoms, 2 k-points) on 16 vCPUs (Intel Xeon), summing to 6.4 min.", "Together these used 14 vCPU-hours.", "These runs were for 5 cuts of its faces together."]}}